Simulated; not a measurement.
{"formula": "Er2HfS5", "space_group": "Pnma", "property": "point defect", "of": {"defect": "N on S's site", "site": ["S", "8d", 0.0956, 0.036, 0.6598]}, "method": {"name": "HSE06 supercell at one k-point, with the atoms held where r²SCAN left them after a search in PBEsol, and corrected for its size", "program": "VASP 6.6.1, with our DFT code for the band gap and the permittivities, and pydefect 0.10.1 for the correction", "known_error": "Only two deep acceptors' levels were checked, which were 0.06 and 0.13 eV deeper than measured; it binds localised holes less deeply than our study in r²SCAN, by up to 2 eV in the widest gaps."}, "notes": ["Only the nearest neighbours are listed, so longer bonds may be left out.", "The remaining notes are on the crystal's structure and ground state.", "Er is calculated as trivalent, with its 4f electrons held in the core, so their moment and levels are left out. Its PAW file is pslibrary's, regenerated with an added f projector that was set by agreement with VASP.", "The gap in r²SCAN is typically 20 to 30% too narrow, by our tests.", "The ground state's values with spin–orbit coupling are our DFT code's without it, plus the changes that VASP finds in r²SCAN, since our DFT code can't add it with our PAW files that hold 4f electrons in the core."], "caution": "Some of these results are doubtful; see the notes after them.", "structure": {"cell": {"a": 11.498, "b": 7.657, "c": 7.207}, "sites": [["Er", "8d", 0.1793, 0.003, 0.0191], ["Hf", "4c", 0.4951, 0.25, 0.0757], ["S", "4c", 0.2078, 0.25, 0.3081], ["S", "4c", 0.3193, 0.25, 0.8299], ["S", "4c", 0.497, 0.25, 0.4485], ["S", "8d", 0.0956, 0.036, 0.6598]], "relaxed_in": "r²SCAN", "starting_structure": "a calculated one from the Materials Project"}, "values": {"host_band_gap_eV": 2.08, "stable_charges": [1, -1], "further_charges_may_be_stable": true, "transition_levels": [{"charges": "+1/-1", "above_valence_band_eV": 0.6, "below_conduction_band_eV": 1.48}]}, "ground_state": {"method": "r²SCAN", "program": "our DFT code", "energy_above_hull_meV_per_atom": 25, "magnetic_order_without_4f_moments": "none"}, "notes_on_the_results": {"notes": ["Charges from +1 to −1 were calculated, in a supercell of 64 atoms whose images lie 10.5 Å apart. There, at one mean-value k-point, away from Γ, VASP relaxed twelve defect structures with PBEsol, and then, with r²SCAN, the best at each charge that the defect held. A relaxation stops, often at its first step in the second functional, once it is predicted to gain under 4 meV more in the first or 8 meV in the second, and that gain is counted. One that runs out of steps may have up to 50 meV left. The size correction (after Kumagai and Oba) uses a static permittivity of 16.8 to 19.1 by axis. Of three sites it is on the one that is lowest at a charge of −1, by 0.31 and 0.84 eV in PBEsol. Its other charges were started only there, and on another site its levels may differ. Of the four sites that S has, only three were calculated.", "VASP then ran HSE06 on three of the defect's structures and on the perfect cell, with the atoms held. Those are the states that were stable in r²SCAN or might become so, and the hybrid hasn't tested any other charge. The valence-band top is the perfect cell's highest level, moved by r²SCAN's step from its k-point to the true top, and the gap of 2.1 eV is HSE06's by our DFT code. These values leave out spin–orbit coupling, which narrows the ground state's gap by 0.05 eV. The 4f electrons of Er are held in the core, so any band edge, level or trapping that they would bring is left out.", "As the Fermi level rises through the gap, the defect's charge goes from +1 to −1. (+1/−1) lies 0.60 eV above the valence-band top and 1.48 eV below the conduction-band bottom. It takes more than one electron at once, but there the charge 0 lies 0.03 eV higher, so near that a negative U isn't shown.", "Counting from the valence-band top, the study from r²SCAN's energies, in the same gap, has (+1/0) unsettled at 0.40 eV; (0/−1) at 0.68 eV. That study's energy at a charge of 0 isn't plain r²SCAN's, whose self-interaction tends to spread a carrier. The trapped hole's energy is taken from its orbital, as calculated in the same structure without that carrier.", "At a charge of −1, it has 2 Hf at 2.09 Å and 2 Er at 2.50 to 2.54 Å, where S had 2 Hf at 2.50 to 2.63 Å and 2 Er at 2.78 Å, and lies 0.3 Å off the site. At a charge of +1, it has 1 S at 1.77 Å, 1 Hf at 2.07 Å and 1 Er at 2.41 Å, where S had 2 Hf at 2.50 to 2.63 Å and 2 Er at 2.78 Å (of which 1 Er is now 4.22 Å away and 1 Hf is now 4.05 Å away), and lies 1.7 Å off the site.", "With self-interaction taken out, the study in r²SCAN traps a hole 0.68 eV from the valence-band top, at a charge of 0. Methods can differ by half an eV or more on such a carrier, even on one structure."]}, "run_times": {"this_property": ["Our DFT code, r²SCAN single point (32 atoms, 18 k-points): 33 s on 4 vCPUs (Intel Xeon).", "Our DFT code, HSE06 single point (32 atoms, 18 k-points): 3.0 min on 32 vCPUs (Intel Xeon).", "Our DFT code, r²SCAN single point with band energies (32 atoms, 32 k-points, bands at 4 k-points): 16 s on 16 vCPUs (AMD EPYC).", "Our DFT code, r²SCAN DFPT Γ-point phonons, permittivity and Born charges with their ground state (32 atoms, 24 k-points, 144-point k-mesh for the field's response in a reduced basis): 31 min on 16 vCPUs (AMD EPYC).", "pydefect, finite-size charge corrections, 19 runs: 2 to 4 s each on 4 vCPUs, summing to 53 s.", "Its runs, timed or not, include those on the perfect crystal, and the semilocal search for the defect's structures."]}}